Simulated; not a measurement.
{"formula": "Ca5CdPb3", "space_group": "P6_3/mcm", "property": "optical response and colour of a metal", "method": {"name": "r²SCAN", "program": "dft", "known_error": "In our tests on 21 metals, its reflectance near 633 nm missed the measured one by 4 percentage points in the median, but by 19 to 28 in copper, TiN and AuAl₂, and in an earlier test by 38 in VN."}, "notes": ["The spectrum is that of independent particles, without local fields or spin–orbit coupling. The free electrons' damping isn't calculated, but taken as 0.1 eV. The transitions between bands are smeared by 0.1 eV, and their lifetimes, which would smooth peaks and dips, are left out.", "A reflectance is a flat surface's at normal incidence, and the colour is that of its mirror reflection in daylight. They and ε are means over polarisations. The film is free-standing and has that mean ε, and the sunlight is AM1.5G. The sphere is far smaller than the wavelength, and a value for a range is a mean over photon energy. The dip is the lowest clear local minimum from 390 to 750 nm, and its place is only rough.", "The lowest plasmon is taken as the first energy at which ε₁ rises through zero with an ε₂ under 2, or under 5 if that zero is sharp. The strongest peak of energy loss can lie far higher. Over 8 eV ε₁ often grazes zero, so the plasmon can be many eV wide, and another zero could have counted. Its energy hasn't been tested against measurement."], "values": {"unscreened_plasma_energy_of_free_electrons_eV": 2.66, "least_unscreened_plasma_energy_over_polarisations_eV": 2.0, "polarisation_of_plasmon_and_onset": "along c", "lowest_plasmon_eV": 11.38, "interband_onset_eV": null, "reflectance_percent": {"450 nm": 57, "550 nm": 55, "633 nm": 48, "650 nm": 49}, "permittivity_at_633_nm": {"ε1": 1.5, "ε2": 16}, "dip_in_reflectance": {"wavelength_nm": 620, "reflectance_percent": 47}, "interband_ε2": {"0.5 eV": 42, "0.75 eV": 15, "1 eV": 13, "1.25 eV": 18, "1.5 eV": 24, "2 eV": 16, "3 eV": 8.4, "5 eV": 5.0}, "colour_CIELAB": {"L*": 78, "a*": -5, "b*": -3, "C*": 6}, "sunlight_absorbed_by_an_opaque_piece_percent": 46, "daylight_through_a_10_nm_film_percent": 24, "width_of_hyperbolic_range_eV": 0.0, "absorption_of_a_small_sphere_in_water_um2_per_um3": {"400 to 700 nm": 20, "700 to 1350 nm": 6.1}, "mean_interband_ε2_from_800_to_2500_nm": 19}, "structure": {"cell": {"a": 9.53, "c": 6.914}, "sites": [["Ca", "4d", "1/3", "2/3", 0], ["Ca", "6g", 0.2844, 0, 0.25], ["Cd", "2b", 0, 0, 0], ["Pb", "6g", 0.6231, 0, 0.25]], "relaxed_in": "r²SCAN", "starting_structure": "a calculated one from the Materials Cloud three-dimensional crystals database, as copied in the data set Massive Atomic Diversity"}, "ground_state": {"method": "r²SCAN", "program": "dft", "energy_above_hull_meV_per_atom": 38, "magnetic_order": "none"}, "notes_on_the_results": {"notes": ["The free electrons' plasma energy is 2.66 eV (2.0 across c and 3.6 along c). The plasmon is given for light polarised along c, where the crystal conducts best. That polarisation's ε₁ first rises through zero at 1.11 eV, but with an ε₂ of 12 that is too damped to count as a plasmon. The lowest zero that is sharp, or has little loss, is the plasmon at 11.38 eV.", "Up to 8 eV, the mean ε₂ of the transitions between bands has a local peak of 24 at 1.5 eV. For light polarised along c, the ε₂ of the transitions between bands is already over 1 at 0.3 eV, the lowest energy that is looked at, so no onset is given. A clear window, in which it stays under 1 just above the plasmon, is looked for only where the plasmon lies under 5 eV.", "At 633 nm, depending on the polarisation, it reflects 50% across c and 45% along c, a contrast of 4 points by the unrounded values.", "The absorption of a small sphere of it in water has no strong, clear peak between 0.5 and 5 eV, but rises to 96 μm² per μm³ by 5 eV. The sphere's plasmon needs ε₁ near −3.5 and a small ε₂.", "From 1.38 eV to 1.91 eV, ε₁ is negative for one polarisation and positive for another, and that is the widest of several such stretches. But to count as hyperbolic it has to be larger in size than ε₂ in both, and no such range is 0.05 eV wide. Within that stretch it comes nearest at 1.59 eV, where ε is 5.2 + 26i across c and −3.3 + 17i along c."]}, "run_times": {"this_property": ["r²SCAN single point with independent-particle optics (18 atoms, 175 k-points, 309 bands, k·p interpolation between the k-points): 3.4 min on 4 vCPUs (AMD EPYC)."]}}